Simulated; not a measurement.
{"formula": "YCo2B2", "space_group": "I4/mmm", "property": "plasma frequency and Fermi velocity", "method": {"name": "r²SCAN", "program": "The DFT code and BoltzTraP2 26.3.1", "known_error": "In our tests on 28 metals, its plasma frequencies missed the measured ones by 13% in the median and were mostly too high, most of all in the magnets Fe and FeSn, at 1.7 and 2.6 times the measured."}, "notes": ["BoltzTraP2 interpolated the bands from 759 irreducible k-points. The sums over the Fermi surface are at 300 K, without spin–orbit coupling. The plasma frequency is Drude's, unscreened. All electrons are taken to have one mean free path λ, which isn't calculated. Correlations that make electrons heavier are left out."], "caution": "The crystal's structure or ground state is in some doubt; see the notes after the results.", "structure": {"cell": {"a": 3.532, "c": 9.419}, "sites": [["Y", "2a", 0, 0, 0], ["Co", "4d", 0, 0.5, 0.25], ["B", "4e", 0, 0, 0.3451]], "relaxed_in": "r²SCAN", "starting_structure": "a calculated one from the Materials Project"}, "values": {"plasma_frequency_eV": 4.32, "rms_fermi_velocity_1e5_m_per_s": 5.34, "resistivity_times_mean_free_path_1e-16_ohm_m2": 14.3, "lowest_plasma_frequency_eV": 3.9, "highest_plasma_frequency_eV": 5.06, "resistivity_times_mean_free_path_along_best_axis_1e-16_ohm_m2": 10.0, "resistivity_times_mean_free_path_along_worst_axis_1e-16_ohm_m2": 18.2}, "ground_state": {"method": "r²SCAN", "program": "dft", "energy_above_hull_meV_per_atom": 0, "magnetic_order": "none"}, "notes_on_the_results": {"notes": ["The plasma frequency is 3.90 eV in the ab plane and 5.06 along c, with a root mean square of 4.32.", "The resistivity times λ is 18.2 × 10⁻¹⁶ Ω m² in the ab plane and 10.0 along c, with a harmonic mean of 14.3.", "The remaining notes are on the crystal's structure and ground state.", "Learned potentials relaxed some other structures of this formula and put them higher, and DFT didn't calculate them, so one may still be lower."]}, "run_times": {"this_property": ["r²SCAN single point with band energies, 4 runs (5 atoms, 864 k-points): from 7 s (bands at 117 k-points) to 15 s (bands at 320 k-points) on 4 vCPUs, summing to 45 s.", "r²SCAN single point with band energies (5 atoms, 864 k-points, bands at 759 k-points): 9 s on 16 vCPUs (AMD EPYC).", "BoltzTraP2, band interpolation and Boltzmann transport, 3 runs (5 atoms, 5 bands): from 6 s (117 irreducible k-points) to 9 s (759 irreducible k-points) on 4 vCPUs (Intel Xeon), summing to 21 s.", "Together these used 6.8 vCPU-minutes."]}}